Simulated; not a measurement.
{"property": "XPS core-level shifts at a defect", "host": "β-Si₃N₄", "formula": "Si3N4", "space_group": "P6_3/m", "defect": "Hf on a site of Si next to a vacancy of N", "symbol": "Hf_Si–v_N(-1)", "charge": -1, "series": ["Core-level shifts of Hf in β-Si₃N₄", "Core-level shifts of the host's atoms around a guest on a site of Si next to a vacancy of N in β-Si₃N₄"], "method": "Every value is calculated by DFT, and not measured, in the plane-wave PAW program VASP 6.6.1. The cell has 168 sites, on a lattice from r²SCAN in our DFT code, with one mean-value k-point, a cutoff of 410 eV and the PAW files Hf_sv_GW, N and Si_GW. The start is the lowest state of this charge in an earlier search of many sites, shapes and spins, in r²SCAN and HSE06. Its relaxation is in the meta-GGA r²SCAN, as a closed shell. That state's bonds, charges and core levels are used to choose at most three atoms, within 5.5 Å of the defect. On that structure, r²SCAN, the screened hybrid HSE06 and the GGA PBEsol give each one's binding energy as the difference of two total energies (ΔSCF), without and with a whole core hole. Its electron leaves the cell, the valence electrons relax, and the atoms and the other core electrons are held. The hole has no spin, and there is no spin–orbit coupling. Such an energy holds a constant of the PAW file, so only its shift is given, from a reference in the same supercell. Our own code aligns each cell with the perfect one by its far atoms' core levels, and takes out the potential of a charged defect's images, as Kumagai and Oba's point charges (Phys. Rev. B 89, 195205) in the crystal's calculated static permittivity. Bader charges are from critic2, with the smooth valence density summed in the whole density's basins, so they can differ from all-electron ones. The warm-ups start from neutral atoms' density, which in a charged cell draws a harmless warning from VASP's mixer (BRMIX).", "definitions": "A positive shift is to a higher binding energy. It's that between two peaks of one sample, with one Fermi level, in the limit of few defects. A defect that moves the Fermi level also moves all the peaks together, which isn't counted. A charged defect's own potential is counted, with no screening by free carriers or by a nearby defect of the other sign. The initial-state part is from the Kohn–Sham core level in the ground state, and the screening part is the rest, which is negative where the electrons screen the hole better than at the reference. The final state is the one that an SCF with a closed shell reached, and there are no satellites, widths or intensities. Few atoms lie beside a dilute defect, so a shift doesn't show that its peak could be seen. A small v is a vacancy.", "lab_check": "This method missed its lab check, whose mark was a mean miss of 25%. On 36 shifts of a host's atom with one or two known bonds changed, r²SCAN's mean miss was 0.63 eV, or 56% of the measured shifts' mean size (59% in HSE06 and 52% in PBEsol). Of the 34 that were measured at 0.3 eV or more, it gave 33 the right sign and 1 almost no shift, but it gave the smaller shift of Si–H in silicon the wrong sign. All are lines of O, C, Si, Ge or As, so no metal's line was checked, and none was measured at a lone defect in a bulk crystal. They are of the same bond at a surface, at an interface or in a film, where its strain, screening and charge differ. Our shift was too large in 13 of the 14 where our defect was charged (mostly O–H), and too small in 15 of the 22 where it was neutral. On 6 shifts between two forms of a guest, mostly in heavily doped or implanted samples, r²SCAN's mean miss was 2.55 eV (89%), with every sign right. Most of that miss is from two shifts in SiO₂ between forms of opposite charge, which it made about 2.5 times too large.", "known_error": "In our tests in r²SCAN, a cell about twice as large moved 35 shifts at 16 charged defects by a mean 0.02 eV (1.5% of their mean size) and at most 0.08, and 12 shifts at 6 neutral ones by a mean 0.04 eV (6%) and at most 0.15, at a deep defect in silicon. A cutoff of 600 eV with harder PAW files for the light elements moved 20 shifts by a mean 0.01 eV (0.7%). Like atoms' core levels in the perfect cells differ by up to 0.04 eV, and mostly by under 0.01, so a shift of under 0.1 eV means little. Searching 61 defects again, with three times the random moves, found a lower state at 7 of their 183 stable charges (4%).", "notes": ["Any electrons in the empty site are counted in its neighbours' Bader charges, and can be shared out unevenly among like atoms, so only their sum is reliable.", "In our tests on a few gas molecules, this PAW file for Hf, with its frozen core, made Hf 4f shifts from the HfO₂ molecule's line about 0.3 eV (19%) larger than all-electron ΔSCF's in PySCF.", "In our tests on a few gas molecules, the frozen core of this PAW file for Si made Si 2p shifts about 10% larger than all-electron ΔSCF's in PySCF with bonds to F or Cl, and about 20% with bonds to O."], "lines": [{"line": "Hf 4f", "atom": "Hf1", "which": "the defect's own Hf", "neighbours_in_r²SCAN": "4 N at 2.05 to 2.79 Å and 2 Si at 2.55 to 2.63 Å", "Bader_charge_in_r²SCAN_e": 2.0, "against": "the line of Hf_Si(0) in the same crystal", "shift_eV": {"r²SCAN": -1.35, "HSE06": -1.37, "PBEsol": -1.21}, "agreement_between_methods": "The three methods agree on the sign. They span 0.16 eV, or 12% of their mean size.", "parts_in_r²SCAN_eV": {"initial_state": -0.98, "screening": -0.37}, "alignment_and_images_included_in_r²SCAN_eV": -0.48, "reference_sites_in_r²SCAN": [{"neighbours": "5 N at 1.98 to 2.85 Å", "Bader_charge_e": 2.3}]}, {"line": "N 1s", "atom": "N4", "which": "the N whose bonds the defect changes most, or one of several such, which is on or near a site of its own, 2.1 Å from the nearest part of the defect", "neighbours_in_r²SCAN": "2 Si at 1.68 to 1.69 Å and 1 Hf at 2.05 Å", "Bader_charge_in_r²SCAN_e": -2.15, "against": "the line of N on the same kind of site in the perfect crystal", "shift_eV": {"r²SCAN": -1.51, "HSE06": -1.5, "PBEsol": -1.41}, "shift_from_the_mean_line_of_all_its_sites_eV": {"r²SCAN": -1.41, "HSE06": -1.4, "PBEsol": -1.32}, "agreement_between_methods": "The three methods agree on the sign. They span 0.10 eV, or 7% of their mean size.", "parts_in_r²SCAN_eV": {"initial_state": -1.28, "screening": -0.23}, "alignment_and_images_included_in_r²SCAN_eV": -0.39, "reference_sites_in_r²SCAN": [{"is_this_atom's": true, "share": 0.75, "neighbours": "3 Si at 1.73 to 1.74 Å", "Bader_charge_e": -2.31, "shift_from_the_mean_eV": 0.1}, {"share": 0.25, "neighbours": "3 Si at 1.73 Å", "Bader_charge_e": -2.31, "shift_from_the_mean_eV": -0.3}]}, {"line": "Si 2p", "atom": "Si2", "which": "the Si whose bonds the defect changes most, or one of several such, which is on or near a site of its own, 1.7 Å from the nearest part of the defect", "neighbours_in_r²SCAN": "3 N at 1.78 to 1.81 Å", "Bader_charge_in_r²SCAN_e": 1.88, "against": "the line of Si in the perfect crystal", "shift_eV": {"r²SCAN": -2.03, "HSE06": -1.99, "PBEsol": -1.86}, "agreement_between_methods": "The three methods agree on the sign. They span 0.17 eV, or 9% of their mean size.", "parts_in_r²SCAN_eV": {"initial_state": -1.63, "screening": -0.4}, "alignment_and_images_included_in_r²SCAN_eV": -0.39, "reference_sites_in_r²SCAN": [{"neighbours": "4 N at 1.73 to 1.74 Å", "Bader_charge_e": 3.08}]}], "structure_in_r²SCAN": {"shape": "One Hf lies 0.52 Å from a 4-fold site of Si, with 4 N at 2.05 to 2.79 Å and 2 Si at 2.55 to 2.63 Å. A 3-fold site of N is empty, 1.26 Å from the Hf. The empty site of N is of kind 2 of 2, which has 3 Si at 1.73 Å in the perfect crystal.", "largest_force_eV_per_Å": 0.02, "triplet_above_the_closed_shell_at_this_structure_and_k_point_eV": 1.51, "nearest_and_most_shifted_atoms": {"columns": "atom, x, y and z (Å from the defect's middle), Bader charge (e), and initial-state shift (eV; Hf 4f, N 1s and Si 2p) from its own site in the perfect crystal, or for one of the defect's own atoms from its reference", "rows": ["Hf1 -0.170 -0.604 0.000 +2.00 -0.98", "Si2 1.743 1.200 0.001 +1.88 -1.63", "Si3 -1.244 1.705 -0.003 +1.92 -1.57", "N4 -0.950 -1.594 -1.621 -2.15 -1.28", "N5 -0.951 -1.595 1.619 -2.15 -1.29", "N6 1.614 -1.812 -0.002 -2.17 -1.38", "N7 0.179 0.598 2.773 -2.29 +0.10", "N8 0.179 0.599 -2.778 -2.29 +0.10", "N9 1.580 2.999 0.002 -2.31 -0.63", "N10 -2.684 0.605 -0.001 -2.31 -0.44", "N11 -1.316 2.653 1.463 -2.32 -0.50", "N12 -1.316 2.654 -1.469 -2.32 -0.50", "N13 2.697 0.902 -1.477 -2.32 -0.75", "N14 2.698 0.902 1.478 -2.32 -0.76", "Si15 -0.046 -1.138 2.953 +3.08 -0.67", "Si16 -0.045 -1.138 -2.956 +3.08 -0.66", "Si17 2.386 -2.253 1.434 +3.08 -0.73"]}, "references": {"Hf_Si(0)": "One Hf lies on a 4-fold site of Si, with 5 N at 1.98 to 2.85 Å."}, "primitive_cell_Å": ["0.0000 0.0000 -2.9061", "3.8027 -6.5865 0.0000", "-7.6055 0.0000 0.0000"], "supercell_matrix": [[0, 2, 1], [0, 1, -1], [-4, -1, 0]], "nearest_image_Å": 13.2}, "run_times": ["r²SCAN relaxation in VASP, with core levels and a triplet's single point, 2 runs (167 to 168 atoms): 580 to 724 s each on 16 vCPUs (AMD EPYC).", "r²SCAN relaxation of the perfect cell in VASP, with core levels and Bader charges (168 atoms): 447 s on 16 vCPUs (AMD EPYC).", "r²SCAN single point in VASP, and its Bader charges in critic2, 3 runs (167 to 168 atoms): 260 to 444 s each on 16 vCPUs (AMD EPYC).", "r²SCAN single points without a core hole and with each, in VASP, from a semilocal warm-up, 4 runs (167 to 168 atoms): 382 to 980 s each on 16 vCPUs (AMD EPYC).", "HSE06 single point without a core hole, in VASP, from a semilocal warm-up, 3 runs (167 to 168 atoms): 684 to 1,294 s each on 16 vCPUs (AMD EPYC, Intel Xeon).", "HSE06 single point with a core hole, in VASP, from a semilocal warm-up, 7 runs (167 to 168 atoms): 758 to 4,491 s each on 16 vCPUs (AMD EPYC, Intel Xeon).", "PBEsol single points without a core hole and with each, in VASP, from a semilocal warm-up, 4 runs (167 to 168 atoms): 148 to 632 s each on 16 vCPUs (AMD EPYC, Intel Xeon).", "PBEsol single point without a core hole, in VASP, from a semilocal warm-up (168 atoms): 168 s on 16 vCPUs (AMD EPYC)."]}